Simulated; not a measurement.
{"formula": "SbSI", "space_group": "Pnma", "property": "relaxed structure and ground state", "method": {"name": "revPBE", "program": "dft", "in_general": "The crystal is relaxed with density functional theory in a plane-wave PAW code, using revPBE, a GGA functional, with spin. DFT starts from a learned potential's guess (PET-MAD or PET-OMat) where that lies near the starting structure, and from the starting structure too where the guess goes far. A few collinear magnetic orders are tried wherever a moment survives, and the relaxation keeps the starting symmetry unless such an order lowers it. All this is at 0 K, for perfectly ordered crystals, without zero-point energy, spin–orbit coupling, a Hubbard U or long-range dispersion forces.", "caveats": ["Spin–orbit coupling, which is left out, may narrow this gap. In our tests on 207 iodides, pooled over methods from PBE and r²SCAN to hybrids and G₀W₀, it took 0.2 eV off the gap in the median, and up to 0.5."]}, "caution": "Some of these results are doubtful; see the notes after them.", "values": {"volume_Å3_per_atom": 52.24, "density_g_per_cm3": 2.97, "formation_energy_eV_per_atom": -0.308, "band_gap_eV": 2.0, "least_direct_gap_eV": 2.04, "magnetic_order": "none"}, "structure": {"cell": {"a": 12.187, "b": 4.213, "c": 12.21}, "sites": [["Sb", "4c", 0.0581, 0.25, 0.1169], ["S", "4c", 0.381, 0.25, 0.4801], ["I", "4c", 0.0318, 0.25, 0.7189]], "relaxed_in": "revPBE", "starting_structure": "a measured one from the Crystallography Open Database", "before_relaxation": {"space_group": "Pnma", "cell": {"a": 8.52, "b": 4.1, "c": 10.13}, "sites": [["Sb", "4c", 0.1189, 0.25, 0.1243], ["S", "4c", 0.3404, 0.25, 0.4502], ["I", "4c", 0.008, 0.25, 0.6724]]}}, "measured": ["Measured at an unlisted temperature: a = 8.520 Å, b = 4.100 Å and c = 10.130 Å (Kikuchi et al., Journal of the Physical Society of Japan 23, 337, 1967; COD 1537520). The relaxed volume is 77.2% larger. In the measured cell, the relaxed fractional coordinates put every atom within 0.53 Å of its measured place."], "notes_on_the_results": {"notes": ["Relaxed SbSI: space group Pnma, 12 atoms in the primitive cell, 52.24 Å³ per atom, 2.97 g/cm³", "Neighbours: Sb has 3 S (1 at 2.46 and 2 at 2.79 Å) and 2 I at 3.11 Å [SbS₃I₂ square pyramid]. S has 3 Sb (1 at 2.46 and 2 at 2.79 Å). I has 2 Sb at 3.11 Å (85° apart). The shortest Sb–Sb distance is 3.82 Å.", "The strongest bonds, judged by their lengths, form chains, and the shortest contact between those is S–I at 5.16 Å.", "DFT ends in this structure from a learned potential's guess, which lay near the starting structure.", "Formation energy: −0.308 eV per atom, from rhombohedral Sb (space group R-3m), orthorhombic S₈ (space group Fddd) and solid I₂ (space group Cmce).", "Magnetism: no moments survive from a start with parallel spins.", "Band gap (revPBE): 2.00 eV, indirect, from a point near k = (0.28, 0.17, 0.06) to the zone-boundary point k = (0.5, 0, 0.5). The least direct gap is 2.04 eV, at the zone-boundary point k = (0.5, 0, 0.5). Spin–orbit coupling, which is left out, may narrow this gap. In our tests on 207 iodides, pooled over methods from PBE and r²SCAN to hybrids and G₀W₀, it took 0.2 eV off the gap in the median, and up to 0.5. Here k is in the reciprocal axes of the conventional cell."], "on_the_method": {"caveats": ["Its layers, chains or molecules are all but unbound in this functional, so its volume probably depends on where the relaxation stopped."]}}, "run_times": {"this_calculation": ["revPBE single point (12 atoms, 36 k-points, spin-polarised): 27 s on 4 vCPUs (Intel Xeon).", "revPBE relaxation, unconverged (12 atoms, 36 k-points, 30 steps): 7.0 min on 4 vCPUs (AMD EPYC).", "revPBE relaxation (12 atoms, 20 k-points, 9 steps): 78 s on 4 vCPUs (Intel Xeon).", "revPBE relaxation (12 atoms, 81 k-points, 2 steps): 9 s on 16 vCPUs (AMD EPYC).", "revPBE single point with band energies (12 atoms, 20 k-points, bands at 56 k-points): 22 s on 16 vCPUs (Intel Xeon).", "revPBE single point with band energies, 2 runs (12 atoms, 20 k-points): 14 s (bands at 10 k-points) and 27 s (bands at 29 k-points) on 4 vCPUs (AMD EPYC).", "Together these used 46 vCPU-minutes."]}}